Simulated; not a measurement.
{"formula": "Cu2NiSiS4", "space_group": "Fmm2", "property": "plasma frequency and Fermi velocity", "method": {"name": "r²SCAN", "program": "The DFT code and BoltzTraP2 26.3.1", "known_error": "In our tests on 28 metals, its plasma frequencies missed the measured ones by 13% in the median and were mostly too high, most of all in the magnets Fe and FeSn, at 1.7 and 2.6 times the measured."}, "notes": ["BoltzTraP2 interpolated the bands from 348 irreducible k-points. The sums over the Fermi surface are at 300 K, without spin–orbit coupling. The plasma frequency is Drude's, unscreened. All electrons are taken to have one mean free path λ, which isn't calculated. Correlations that make electrons heavier are left out.", "These are the figures of the magnetic order that is given, and can change much with that order.", "The remaining notes are on the crystal's structure and ground state.", "r²SCAN can give a metal moments that are too large, or that the real one lacks, and can choose the wrong order."], "caution": "Some of these results are doubtful; see the notes after them.", "values": {"plasma_frequency_eV": 0.75, "rms_fermi_velocity_1e5_m_per_s": 1.47, "resistivity_times_mean_free_path_1e-16_ohm_m2": 154, "lowest_plasma_frequency_eV": 0.62, "highest_plasma_frequency_eV": 0.96, "resistivity_times_mean_free_path_along_best_axis_1e-16_ohm_m2": 127, "resistivity_times_mean_free_path_along_worst_axis_1e-16_ohm_m2": 212}, "structure": {"cell": {"a": 7.238, "b": 7.486, "c": 10.273}, "sites": [["Cu", "8b", 0.25, 0.25, 0], ["Ni", "4a", 0, 0, 0.2373], ["Si", "4a", 0, 0, 0.7539], ["S", "8c", 0, 0.2339, 0.6333], ["S", "8d", 0.2446, 0, 0.8735]], "relaxed_in": "r²SCAN", "starting_structure": "a calculated one from the Open Quantum Materials Database"}, "ground_state": {"method": "r²SCAN", "program": "dft", "energy_above_hull_meV_per_atom": 11, "magnetic_order": "antiferromagnetic"}, "notes_on_the_results": {"notes": ["The plasma frequency is 0.96 eV along b, 0.63 along a and 0.62 along c, with a root mean square of 0.75. On their own k-mesh, these sums have 0.17 states per eV and atom at the Fermi level.", "The resistivity times λ is 127 × 10⁻¹⁶ Ω m² along b, 145 along a and 212 along c, with a harmonic mean of 154.", "In this method it has few carriers, whose number rests on a slight overlap of the bands, so these figures are only rough.", "The remaining notes are on the crystal's structure and ground state.", "The crystal's relaxation began in space group I-42m with 8 atoms in the primitive cell, and didn't keep that symmetry.", "The ground state's bands, in r²SCAN, touch or overlap only slightly, and that functional can close a real gap."]}, "run_times": {"this_property": ["r²SCAN single point with band energies, 5 runs (16 atoms, 360 k-points, spin-polarised): from 67 s (bands at 60 k-points) to 2.1 min (bands at 348 k-points) on 16 vCPUs (AMD EPYC), summing to 8.7 min.", "BoltzTraP2, band interpolation and Boltzmann transport, 3 runs (16 atoms, 12 bands): from 3 s (150 irreducible k-points) to 6 s (348 irreducible k-points) on 4 vCPUs (Intel Xeon), summing to 13 s.", "Together these used 2.3 vCPU-hours."]}}